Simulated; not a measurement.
{"formula": "Y6ZnTe3S2", "space_group": "C2/m", "property": "optical response and colour of a metal", "method": {"name": "r²SCAN+rVV10", "program": "dft", "known_error": "In our tests on 21 metals, its reflectance near 633 nm missed the measured one by 4 percentage points in the median, but by 19 to 28 in copper, TiN and AuAl₂, and in an earlier test by 38 in VN."}, "notes": ["The spectrum is that of independent particles, without local fields or spin–orbit coupling. The free electrons' damping isn't calculated, but taken as 0.1 eV. The transitions between bands are smeared by 0.1 eV, and their lifetimes, which would smooth peaks and dips, are left out.", "A reflectance is a flat surface's at normal incidence, and the colour is that of its mirror reflection in daylight. They and ε are means over polarisations. The film is free-standing and has that mean ε, and the sunlight is AM1.5G. The sphere is far smaller than the wavelength, and a value for a range is a mean over photon energy.", "The lowest plasmon is taken as the first energy at which ε₁ rises through zero with an ε₂ under 2, or under 5 if that zero is sharp. The strongest peak of energy loss can lie far higher. Over 8 eV ε₁ often grazes zero, so the plasmon can be many eV wide, and another zero could have counted. Its energy hasn't been tested against measurement."], "values": {"unscreened_plasma_energy_of_free_electrons_eV": 3.01, "least_unscreened_plasma_energy_over_polarisations_eV": 2.25, "polarisation_of_plasmon_and_onset": "in the direction in which the crystal conducts best", "lowest_plasmon_eV": 16.22, "interband_onset_eV": null, "reflectance_percent": {"450 nm": 26, "550 nm": 30, "633 nm": 35, "650 nm": 35}, "permittivity_at_633_nm": {"ε1": 1.3, "ε2": 7.6}, "interband_ε2": {"0.5 eV": 24, "0.75 eV": 18, "1 eV": 18, "1.25 eV": 15, "1.5 eV": 12, "2 eV": 7.4, "3 eV": 6.3, "5 eV": 7.3}, "colour_CIELAB": {"L*": 62, "a*": 3, "b*": 6, "C*": 7}, "sunlight_absorbed_by_an_opaque_piece_percent": 58, "daylight_through_a_10_nm_film_percent": 52, "width_of_hyperbolic_range_eV": 0.0, "absorption_of_a_small_sphere_in_water_um2_per_um3": {"400 to 700 nm": 21, "700 to 1350 nm": 11}, "mean_interband_ε2_from_800_to_2500_nm": 17}, "structure": {"cell": {"a": 7.132, "b": 12.34, "c": 7.376, "beta": 108.71}, "sites": [["Y", "4i", 0.2594, 0, 0.7842], ["Y", "8j", 0.2374, 0.1656, 0.216], ["Zn", "2a", 0, 0, 0], ["Te", "2d", 0, 0.5, 0.5], ["Te", "4h", 0, 0.1681, 0.5], ["S", "4g", 0, 0.3339, 0]], "relaxed_in": "r²SCAN+rVV10", "starting_structure": "a calculated one from the Alexandria database"}, "ground_state": {"method": "r²SCAN+rVV10", "program": "dft", "energy_above_hull_meV_per_atom": 20, "magnetic_order": "none"}, "notes_on_the_results": {"notes": ["The free electrons' plasma energy is 3.01 eV (3.4 along b, 3.3 at 3° from a and 2.3 nearly perpendicular to the ab plane). The plasmon is given for light polarised in the direction in which the crystal conducts best. That polarisation's ε₁ first rises through zero at 1.87 eV, but with an ε₂ of 7.4 that is too damped to count as a plasmon. The lowest zero that is sharp, or has little loss, is the plasmon at 16.22 eV.", "Up to 8 eV, the mean ε₂ of the transitions between bands has a local peak of 7.7 at 4.4 eV. For light polarised in the direction in which the crystal conducts best, the ε₂ of the transitions between bands is already over 1 at 0.3 eV, the lowest energy that is looked at, so no onset is given. A clear window, in which it stays under 1 just above the plasmon, is looked for only where the plasmon lies under 5 eV.", "At 633 nm, depending on the polarisation, the reflectance runs from 33 to 36%, a contrast of 3 points.", "Between 0.5 and 5 eV, a small sphere of it in water absorbs with its most prominent peak at 3.34 eV, where its cross-section for each volume is 27 μm² per μm³ and ε is 2.3 + 5.6i for the polarisation that absorbs most. By 5 eV that cross-section has risen further, to 40. The sphere's plasmon needs ε₁ near −3.5 and a small ε₂.", "From 0.74 eV to 1.86 eV, ε₁ is negative for one polarisation and positive for another, and that is the widest of several such stretches. But to count as hyperbolic it has to be larger in size than ε₂ in both, and no such range is 0.05 eV wide. Within that stretch it comes nearest at 1.18 eV, where ε is −5.4 + 16i along a and 6.0 + 18i perpendicular to the ab plane."]}, "run_times": {"this_property": ["r²SCAN+rVV10 single point with independent-particle optics (12 atoms, 6×6×6 k-mesh, 186 bands, k·p interpolation between the k-points): 65 s on 16 vCPUs (AMD EPYC)."]}}